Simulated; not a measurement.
{"formula": "Sr2HoCu2GaO7", "space_group": "Ima2", "property": "magnetic ground state among collinear orders", "method": {"name": "r²SCAN", "program": "our DFT code", "known_error": "On insulators without a U in our tests, it told rightly whether a magnet has a net moment or is an antiferromagnet in 124 of 135, missed measured ordered moments by 0.4 μB on average, and gave an order to 9 of 22 that really have none. Its competing phases and elements may have used one too. Put on one zero, their energies agreed within 0.13 meV per atom in nine of ten, but about one magnetic run in fifty ended in another state."}, "notes": ["The moments are spins alone, and a site's is that within a sphere whose radius is about 0.4 of its atom's shortest bond.", "Ho is calculated as trivalent, with its 4f electrons held in the core, so their moment and levels are left out. Its PAW file is pslibrary's, regenerated with an added f projector that was set by agreement with VASP."], "caution": "Some of these results are doubtful; see the notes after them.", "structure": {"cell": {"a": 22.885, "b": 5.448, "c": 5.358}, "sites": [["Sr", "8c", 0.1506, 0.0148, 0], ["Ho", "4a", 0, 0, 0.0023], ["Cu", "8c", 0.0703, 0.5007, 0.003], ["Ga", "4b", 0.25, 0.5699, 0.9594], ["O", "4b", 0.25, 0.6156, 0.6082], ["O", "8c", 0.0613, 0.2442, 0.2474], ["O", "8c", 0.0635, 0.7553, 0.7585], ["O", "8c", 0.1758, 0.0405, 0.5235]], "relaxed_in": "r²SCAN", "starting_structure": "a calculated one from the Materials Project"}, "values": {"magnetic_order_without_4f_moments": "antiferromagnetic", "kind_of_order_is_decided_in_this_method": true, "net_moment_without_4f_moments_μB_per_formula_unit": 0.0, "site_moments_without_4f_moments_μB": {"Cu": [0.5, -0.5]}, "list_of_orders": [{"order": "spins opposed in all of the Cu–Cu pairs at 3.22 Å, all at 3.82 Å and all at 8.25 Å", "energy_meV_per_magnetic_atom": -65}, {"order": "the ground state's order (spins opposed in all of the Cu–Cu pairs at 3.22 Å, all at 3.82 Å and none at 8.25 Å)", "energy_meV_per_magnetic_atom": -65}, {"order": "spins opposed in none of the Cu–Cu pairs at 3.22 Å, all at 3.82 Å and all at 8.25 Å", "energy_meV_per_magnetic_atom": -57}, {"order": "spins opposed in none of the Cu–Cu pairs at 3.22 Å, all at 3.82 Å and none at 8.25 Å", "energy_meV_per_magnetic_atom": -57}, {"order": "parallel spins (0.1 μB on Cu)", "energy_meV_per_magnetic_atom": 0}]}, "ground_state": {"method": "r²SCAN", "program": "our DFT code", "energy_above_hull_meV_per_atom": 0}, "notes_on_the_results": {"notes": ["By their coarse meshes of k-points, the list's energies can be several meV off.", "Spins are opposed in all of the Cu–Cu pairs at 3.22 Å and in all at 3.82 Å. The pairs that O bridges at over 140° are Cu–O–Cu at 3.82 Å (167 to 170°), all opposed.", "This is the lowest state found from 13 collinear starts. The list's distances and energies, per Cu, are from rougher runs with fewer k-points, on the structure relaxed from parallel spins. With the two compared states relaxed and with the full k-points, this state lies 68 meV per Cu below the state without moments. The list leaves out further states, from −7.9 up. In the list, the state at 0 is a metal.", "Without a U, the gap in r²SCAN of a compound with moments on an open d shell can be several times too narrow."]}}